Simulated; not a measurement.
{"formula": "Pt2CuAl", "space_group": "I4/mmm", "property": "relaxed structure and formation energy", "method": {"name": "r²SCAN", "program": "our DFT code", "known_error": "On alloys and other crystals with few anions or none in our tests, it missed measured formation enthalpies by 0.05 eV per atom and volumes by 1.5% on average. Its competing phases and elements may have used any of our builds. Put on one zero, their energies agreed within 0.13 meV per atom in nine of ten, but about one magnetic run in fifty ended in another state."}, "notes": ["A learned potential took the relaxation's first steps, and DFT finished it. No distortion of lower symmetry was looked for, except any that an order of spins or orbitals brings, so the crystal may be unstable against one.", "The values with spin–orbit coupling rest on a further run, with no atom moved. All the others leave it out. In our tests on six compounds, our DFT code and VASP differed by 0.01 eV per atom on average in the coupling's effect on the formation energy.", "The hull is built from a list of measured and predicted phases of these elements, in the same method. Most of those were relaxed by a learned potential and then loosely by DFT, which in a few left the potential's cell as it was.", "In our tests the cohesive energies of 22 transition metals missed by 0.4 eV per atom on average, and a compound carries its elements' errors in proportion.", "The states at the Fermi level are averaged over about 0.1 eV.", "The formation energy is relative to fcc Pt, fcc Cu and fcc Al."], "values": {"formation_energy_eV_per_atom": -0.758, "energy_above_hull_meV_per_atom": 0, "cohesive_energy_eV_per_atom": 5.47, "band_gap_eV": 0.0, "states_at_fermi_level_per_eV_per_atom": 0.23, "unenhanced_sommerfeld_coefficient_mJ_per_K2_per_mol_of_atoms": 0.54, "density_g_per_cm3": 14.5, "volume_Å3_per_atom": 13.76, "magnetic_order": "none", "formation_energy_with_spin_orbit_eV_per_atom": -0.729, "band_gap_with_spin_orbit_eV": 0.0, "states_at_fermi_level_with_spin_orbit_per_eV_per_atom": 0.23, "dimensions_of_bonding": 3, "is_polar": false, "nearest_neighbours_Å": {"Pt–Al": 2.64, "Pt–Cu": 2.64}, "neighbours": {"Pt": "4 Cu at 2.64 Å, 4 Al at 2.64 Å and 4 Pt at 2.83 Å [cuboctahedron]", "Cu": "8 Pt at 2.64 Å and 4 Al at 2.83 Å [cuboctahedron]", "Al": "8 Pt at 2.64 Å and 4 Cu at 2.83 Å [cuboctahedron]"}, "lowest_mixture_of_other_formulas": [{"formula": "Pt3Cu2Al", "space_group": "Cmmm", "share_of_atoms": 0.75, "formation_energy_eV_per_atom": -0.572, "structure_is_from": "Alexandria"}, {"formula": "PtAl", "space_group": "P2_13", "share_of_atoms": 0.25, "formation_energy_eV_per_atom": -1.11, "structure_is_from": "the Materials Project"}], "energy_above_that_mixture_meV_per_atom": -51}, "structure": {"cell": {"a": 4.001, "c": 6.875}, "sites": [["Pt", "4d", 0, 0.5, 0.25], ["Cu", "2a", 0, 0, 0], ["Al", "2b", 0, 0, 0.5]], "relaxed_in": "r²SCAN", "before_relaxation": {"source": "a calculated one from the Alexandria database", "space_group": "I4/mmm", "cell": {"a": 4.032, "c": 6.965}, "sites": [["Pt", "4d", 0, 0.5, 0.25], ["Cu", "2a", 0, 0, 0], ["Al", "2b", 0, 0, 0.5]]}}, "notes_on_the_results": {"notes": ["Another structure of this formula, one from the Materials Project in space group P4/mmm, lies 11 meV per atom above the crystal.", "The relaxed crystal is itself among the listed phases, one from Alexandria.", "No lower state came from starting with parallel spins."]}, "run_times": {"relaxation_and_ground_state": ["The learned potential PET-MAD, first guess at the structure, which DFT may not use (4 atoms): 10 s on 4 vCPUs (AMD EPYC).", "Our DFT code, r²SCAN single point, 4 runs (4 atoms): from 6 s (200 k-points, spin-polarised) to 10 s (600 k-points, spin-polarised, light settings) on 4 vCPUs (Intel Xeon), summing to 30 s.", "Our DFT code, r²SCAN relaxation (4 atoms, 800 k-points, 6 steps): 9 s on 4 vCPUs (Intel Xeon).", "Our DFT code, r²SCAN relaxation (4 atoms, 3,888 k-points, 6 steps): 7 s on 16 vCPUs (AMD EPYC).", "Our DFT code, r²SCAN single point with band energies (4 atoms, 800 k-points, bands at 336 k-points): 15 s on 4 vCPUs (Intel Xeon).", "Our DFT code, r²SCAN single point with density of states (4 atoms, 14×14×14 k-mesh): 12 s on 4 vCPUs (Intel Xeon).", "Our DFT code, r²SCAN+SOC single point with density of states (4 atoms, 14×14×14 k-mesh): 15 s on 16 vCPUs (Intel Xeon).", "Together these used 11 vCPU-minutes."]}}